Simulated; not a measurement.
{"formula": "Gd2Be2GeO7", "space_group": "P-42_1m", "property": "lattice thermal conductivity", "of": {"temperature_K": 600}, "method": {"name": "the phonons' Boltzmann equation with three-phonon, four-phonon and isotope scattering but none by spins, and wave-like tunnelling between branches, on forces from r²SCAN", "program": "The DFT code, phono3py 4.13 and FourPhonon 1.3, with our own scripts for the force constants", "known_error": "In our test of r²SCAN near 300 K on 7 crystals with such strongly damped phonons, it was typically a factor of 1.4 from the measured value, and mostly too low. None of those was a metal or a magnet, or held hydrogen."}, "notes": ["The conductivity is a mean over directions, for the perfect lattice as it is at 0 K, whether or not that survives to this temperature.", "The force constants were fitted to the forces in 58 randomly displaced supercells, with Born charges found by perturbation theory with PBEsol, on the crystal as relaxed in that.", "The strongest bonds set the cubic forces' share, which says little of a loosely held atom.", "The carriers' medians are weighted by the heat that each mode carries, and that of the free path needn't be the product of the other two. These medians follow whichever modes still carry the heat, so more scattering can raise them.", "Branches are counted from the lowest at each wavevector.", "The phonons' mesh has 225 wavevectors, and a listed mode's share of the heat is that of all its equivalent wavevectors together. The modes nearest Γ also stand for the longer waves that the mesh misses, so their shares, and those of the lowest frequencies, depend on the mesh.", "Tunnelling between branches is in the conductivity, and is left out of the shares of the heat and of the medians.", "The heat capacity and the diffusivity too are the vibrations' alone.", "Wavevectors q are in the reciprocal axes of the conventional cell.", "The remaining notes are on the crystal's structure and ground state.", "The gap in r²SCAN is typically 20 to 30% too narrow, by our tests.", "r²SCAN can choose the wrong magnetic order, or give one to a crystal that really has none."], "caution": "Some of these results are doubtful; see the notes after them.", "structure": {"cell": {"a": 7.464, "c": 4.826}, "sites": [["Gd", "4e", 0.1588, 0.6588, 0.4957], ["Be", "4e", 0.3653, 0.8653, 0.0451], ["Ge", "2a", 0, 0, 0], ["O", "2c", 0, 0.5, 0.8203], ["O", "4e", 0.3577, 0.8577, 0.7181], ["O", "8f", 0.08, 0.1719, 0.7889]], "relaxed_in": "r²SCAN", "starting_structure": "a measured one from the Crystallography Open Database"}, "values": {"conductivity_W_per_m_K": 3.2, "conductivity_by_axis_W_per_m_K": {"a": 3.1, "b": 3.1, "c": 3.4}, "isotopically_pure_conductivity_W_per_m_K": 3.2, "conductivity_in_100_nm_grains_W_per_m_K": 2.4, "conductivity_by_axis_within_one_100_nm_grain_W_per_m_K": {"a": 2.4, "b": 2.4, "c": 2.2}, "frequency_below_which_heat_is_carried_in_100_nm_grains_cm-1": {"50%": 65, "90%": 346}, "percent_of_heat_by_the_lowest_three_branches_in_100_nm_grains": 71, "lattice_thermal_diffusivity_mm2_per_s": 0.97, "isochoric_heat_capacity_MJ_per_m3_K": 3.3, "heat_carriers": {"median_free_path_nm": 43, "median_speed_km_per_s": 3.3, "median_lifetime_ps": 9.0, "percent_of_heat_capacity_that_carries_half_the_heat": 0.29}, "frequency_below_which_heat_is_carried_cm-1": {"50%": 52, "90%": 223}, "percent_of_heat_by_frequency_cm-1": {"0 to 50": 47, "50 to 100": 35, "100 to 150": 5, "150 to 200": 2, "200 to 250": 2, "250 to 300": 1, "300 to 350": 1, "350 to 400": 1, "400 to 450": 1, "over 450": 4}, "percent_of_heat_by_branch": {"1": 21, "2": 33, "3": 26, "4": 2, "5": 0, "6": 1, "7 to 72": 17}, "modes_that_carry_the_most_heat": [{"branch": 3, "at": "q = (0, 0, 1/9)", "equivalent_wavevectors": 2, "frequency_cm-1": 50, "speed_km_per_s": 6.3, "lifetime_ps": 37, "percent_of_heat": 12.7}, {"branch": 2, "at": "q = (1/5, 0, 1/9)", "equivalent_wavevectors": 8, "frequency_cm-1": 43, "speed_km_per_s": 3.5, "lifetime_ps": 21, "percent_of_heat": 8.6}, {"branch": 2, "at": "q = (1/5, 0, 0)", "equivalent_wavevectors": 4, "frequency_cm-1": 34, "speed_km_per_s": 3.7, "lifetime_ps": 24, "percent_of_heat": 7.2}, {"branch": 3, "at": "q = (1/5, 0, 0)", "equivalent_wavevectors": 4, "frequency_cm-1": 58, "speed_km_per_s": 5.8, "lifetime_ps": 9.1, "percent_of_heat": 6.5}, {"branch": 1, "at": "q = (1/5, 0, 1/9)", "equivalent_wavevectors": 8, "frequency_cm-1": 43, "speed_km_per_s": 3.4, "lifetime_ps": 15, "percent_of_heat": 5.9}, {"branch": 2, "at": "q = (1/5, 1/5, 1/9)", "equivalent_wavevectors": 8, "frequency_cm-1": 53, "speed_km_per_s": 3.3, "lifetime_ps": 14, "percent_of_heat": 4.6}, {"branch": 1, "at": "q = (1/5, 0, 0)", "equivalent_wavevectors": 4, "frequency_cm-1": 30, "speed_km_per_s": 3.3, "lifetime_ps": 14, "percent_of_heat": 3.2}, {"branch": 3, "at": "q = (1/5, 0, 1/9)", "equivalent_wavevectors": 8, "frequency_cm-1": 71, "speed_km_per_s": 4.8, "lifetime_ps": 3.4, "percent_of_heat": 2.6}], "heat_capacity_weighted_anharmonic_linewidth_percent_of_frequency": 4.1, "cubic_forces_at_classical_thermal_displacements_percent_of_harmonic": 22, "four_phonon_percent_of_heat_carrying_phonons_scattering": 10, "tunnelling_percent_of_conductivity": 20}, "ground_state": {"method": "r²SCAN", "program": "dft", "energy_above_hull_meV_per_atom": 0, "magnetic_order": "antiferromagnetic", "kind_of_order_is_decided_in_this_method": false}, "notes_on_the_results": {"notes": ["The forces are those of the antiferromagnetic state that was calculated, at 0 K. Its spins then have less symmetry than the crystal, so the fit averages the force constants over their domains, and misses the harmonic forces by 0.2%. Heat that the spins carry is left out, and so is their scattering of phonons. That scattering would lower the lattice's part, above all where the spins are disordered. In our test at 300 K, MnF₂, MnO and MnTe, and NiO and Fe₂O₃ with a U, came out at 0.7 to 1.4 times their measured conductivities, but Cr₂O₃ at 3.4 times.", "The conductivity would be 10% higher without four-phonon scattering, and unchanged in the relaxation-time approximation.", "Our own correction for the longest sound waves, which phono3py's mesh samples poorly, gives 18% of the conductivity.", "The grains' walls are taken to scatter every phonon. The conductivity in grains includes 0.65 W/(m K) of tunnelling, which was calculated again with the walls' scattering added to the modes' widths. The values by axis within one grain include tunnelling.", "Tunnelling isn't calculated again for the mean values without four-phonon scattering and with one isotope of each element, but is held at 0.65 W/(m K).", "By the fitted force constants, the lowest optical mode at Γ is 91 cm⁻¹, moving the atoms mostly along c, with 84% of its kinetic energy on Gd and 11% on O; and the lowest mode of the waves that double the cell, at X, is 68 cm⁻¹, moving the atoms mostly along c, with 71% of its kinetic energy on Gd, 17% on O and 10% on Ge. A mode can be low because its atoms are heavy, so these shares needn't show which atom is held most loosely.", "At 600 K its phonons are strongly damped. Heat then also shifts their frequencies, which is left out, and can change the value by a third or more.", "A separate calculation of its harmonic spectrum, by frozen waves, found no imaginary mode at its own wavevectors.", "The remaining notes are on the crystal's structure and ground state.", "The magnetic order is undecided, since the lowest states are too close to rank with confidence."]}, "run_times": {"this_property": ["Drawing of randomly displaced supercells: 2 s on 4 vCPUs (AMD EPYC).", "r²SCAN single point, 62 runs (spin-polarised): from 17 s (72 atoms, 4 k-points) to 74 s (120 atoms, 2×2×2 k-mesh) on 16 vCPUs (AMD EPYC), summing to 41 min.", "PBEsol single point (24 atoms, 45 k-points, spin-polarised): 26 s on 4 vCPUs (AMD EPYC).", "PBEsol single point (24 atoms, 144 k-points, spin-polarised): 30 s on 16 vCPUs (AMD EPYC).", "PBEsol relaxation (24 atoms, 45 k-points, spin-polarised, 6 steps): 18 s on 16 vCPUs (AMD EPYC).", "PBEsol single point with band energies, 2 runs (24 atoms, 144 k-points, spin-polarised): 32 s (bands at 5 k-points) and 41 s (bands at 68 k-points) on 16 vCPUs (AMD EPYC).", "PBEsol DFPT permittivity and Born charges with their ground state (24 atoms, 45 k-points, further k-points of its own for the field's response, spin-polarised): 71 s on 16 vCPUs (AMD EPYC).", "phono3py and FourPhonon, phonon Boltzmann transport with three-phonon scattering and randomly sampled four-phonon processes, after a fit of force constants to given forces (24 atoms, 225 three-phonon q-points): 2.7 min on 16 vCPUs (Intel Xeon).", "Together these used 12 vCPU-hours."]}}